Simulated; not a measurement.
{"fragment": "HI", "formula": "HI", "covered_by": "I*, 7 in the cell, or 7.5 a nm²", "face": "NiAl(110)", "about": "Part of a network of reactions for the thermal atomic layer deposition of NiAl on itself. The slab was cut from the crystal at rev-vdW-DF2's lattice (a = 2.881 Å), and is 6.2 Å thick, with its lowest 50% of atoms held and Al and Ni outermost. In rev-vdW-DF2 it had the lowest surface energy of 8 endings of 5 low-index faces that aren't polar, each in its smallest cell, at chemical potentials midway between those of the film's equilibria with its two neighbouring solids. In rev-vdW-DF2's tests of this slab with Cl, CO and an adatom, a finer k-mesh than the energies' moved an energy of adsorption by up to 0.02 eV (1.2%), a wider cell (where the site was the same) by 0.01 eV (1.1%), and more held layers by 0.04 eV (2.9%), where the percentages are of those energies' mean size.", "method": "Plane-wave PAW DFT in our DFT code. rev-vdW-DF2 made the structures and vibrations, from starts that learned potentials proposed, and r²SCAN+rVV10, optB88-vdW and RPBE are single points on those structures. optB88-vdW is close kin to rev-vdW-DF2, so their agreement shows little. RPBE has no dispersion, so it binds large fragments too weakly, to the slab and to each other. A star marks what is adsorbed. Energies are electronic, with no zero-point energy unless they say so. PET-MAD ran with D3 dispersion. The slab is Al32Ni32, with its lowest 32 atoms held, in a cell of 0.94 nm² by 25 Å, with a dipole correction. Its k-mesh is 2×2 shifted for structures and 3×3 for energies, which are extrapolated from a Gaussian smearing of 0.2 eV. Each energy had a search for lower electronic states. rev-vdW-DF2's also tested for a magnet, and the other methods have spin only where it found one. In a bond or a structure the slab's atoms are marked (s) and the layer's (l), and z is from the slab's highest atom under the layer alone. Atoms count as bonded within 1.22 times the sum of their covalent radii plus 0.1 Å, and hollows of different stacking aren't told apart. Wavenumbers are with the slab held still, so by the reduced mass the stretch of a bond to one of its atoms is too low, by up to about half where that atom is much the lighter. The layer is held still too, so the stretch of a heavy atom's bond to one of its light atoms can be several times too low. The layer's copies are spectators, and whatever the equation names is added to them. Every structure has that same count, which stay whole on the slab but are arranged anew, and its energy is taken against the layer alone, as its own search arranged it, which needn't be the lowest way. What is added can squeeze the spectators into the rest of a small cell, which can cost more than on a wide face at this coverage. Only a metal atom that is added, bare or in a complex, may bond to spectators, and not if one of its ligands is their like. Any other bond to one counts as another species, and so as another step. Whether such a layer would form, or last at a process's temperature, isn't tested here.", "the_layer_alone_in_rev-vdW-DF2": {"copies_by_their_bonds": {"I to 2 Al and 1 Ni": 4, "I to 2 Al and 2 Ni": 2, "I to 1 Al": 1}}, "known_errors": ["Against 9 binding energies of H, O and small molecules on Ru, Rh and Ir, derived from measurements, the mean absolute error was 0.33 eV (29% of the mean size) in rev-vdW-DF2, 0.49 (43%) in r²SCAN+rVV10, 0.33 (29%) in optB88-vdW and 0.29 (25%) in RPBE. In rev-vdW-DF2, all of them were too strong. RPBE's error is mostly that of NH₃ and two alkanes, which it binds too weakly or not at all. In rev-vdW-DF2, 7 differences between them of over 0.2 eV (0.61 on average) were 25% off, and 100% had the right sign. So rev-vdW-DF2 missed our pass mark (0.2 eV and 25%, with differences under 50% off and 85% right in sign). Trends between faces are barely tested. No measured case had a halogen, a precursor or a large ligand, or was on Mo or a compound.", "That check is of clean faces. Among spectators only two values were checked, water's binding among O on Ru and CO's barrier to burning among O on Rh (with 0.44 of a layer, against the measured 0.5), and the mean absolute error was 0.18 eV (20% of the mean size) in rev-vdW-DF2, 0.33 (37%) in r²SCAN+rVV10, 0.18 (21%) in optB88-vdW and 0.27 (30%) in RPBE. These are too few for a pass.", "A lower arrangement may exist. A fragment that is no step's reactant has seldom had such a start.", "Of 161 random states and tops on covered faces, a search twice as long from another seed found one lower by over 0.1 eV for 29 (18%), by 1.12 eV at most, and only a higher one for 25. It found one for 1 of the 2 that had none.", "In 14 random cases with no spin in the narrower cells, VASP's r²SCAN+rVV10 gave the saddles' heights over their two ends within 0.008 eV of this program's on average (1.0% of their mean size), and 0.04 eV at worst."], "search": "The learned potential PET-MAD relaxed 72 starts, and then 32 changes to the lowest. Some were set aside, as a spectator rose out of contact with the slab (9 starts); it broke up (8 starts); two spectators came within bonding distance (5 starts); it bonded to a spectator (2 starts). Another learned potential relaxed the lowest again. DFT relaxed 5 of the proposed structures.", "reaction": "HI(g) → HI*", "its_energy_eV": {"covered": {"rev-vdW-DF2": -0.31, "r²SCAN+rVV10": -0.34, "optB88-vdW": -0.36, "RPBE": 0.02, "range": "0.38 eV, 148% of their mean size (0.05 eV without RPBE)", "signs": "too near zero to tell"}, "clean": {"rev-vdW-DF2": -0.36, "r²SCAN+rVV10": -0.37, "optB88-vdW": -0.4, "RPBE": 0.03}}, "rise_from_the_clean_face_eV": {"rev-vdW-DF2": 0.05, "r²SCAN+rVV10": 0.04, "optB88-vdW": 0.04, "RPBE": -0.01, "range": "0.06 eV, of values near zero (0.01 eV without RPBE)", "signs": "too near zero to tell"}, "in_rev-vdW-DF2": {"bonded": "it lies clear of the slab", "bonded_on_the_clean_face": "H to 1 Ni", "bonds_to_the_slab_Å": "none, and the nearest contact is 4.73 Å", "own_bonds_Å": {"I1–H2": 1.67}, "bader_charge_e": -0.06, "bader_charges_e": {"I1": -0.05, "H2": -0.01}, "work_function_eV": {"the_layer_alone": 4.77, "with_it": 5.08}, "wavenumbers_cm-1": "17 23 38 340 366 1839", "to_the_nearest_spectators_Å": ["H2–I(l) 2.54", "I1–I(l) 4.05", "I1–I(l) 4.07"], "structure_Å": "I1 0.00 0.00 5.11; H2 -1.37 0.38 4.23; I(l) -3.39 0.93 2.79; I(l) 0.12 2.07 1.63; I(l) -1.44 -1.86 1.78"}, "notes": ["HI* is bound differently on the clean face (H to 1 Ni), so the two faces' values are of unlike states."], "doubts": ["Some of these results are doubtful; see the notes after them."], "notes_on_the_results": {"doubts": ["In rev-vdW-DF2 1 of 5 starts of HI* on the clean face didn't stay as they were. The lowest of those became H* + I*, 1.49 eV below the given state, which may be short-lived."]}, "run_times": ["a search for a fragment's layers with the learned potential PET-MAD (74 atoms): 964 s on 16 vCPUs (AMD EPYC).", "anneals by molecular dynamics, and relaxations with a learned potential, and not DFT (71 atoms): 58 s on one shared H100.", "relaxations with a learned potential, and not DFT, 2 runs (71 to 73 atoms): 1 s each on one shared H100.", "rev-vdW-DF2 relaxation of a slab in our DFT code, 9 runs (71 to 73 atoms): 32 to 231 s each on 16 vCPUs (AMD EPYC, Intel Xeon).", "rev-vdW-DF2 single point on a slab in our DFT code, with a search for lower electronic states, 4 runs (71 to 73 atoms): 19 to 325 s each on 16 vCPUs (AMD EPYC, Intel Xeon).", "a search for a fragment's poses with the learned potential PET-MAD (66 atoms): 133 s on 16 vCPUs (AMD EPYC).", "a search for a fragment's poses among spectators with the learned potential PET-MAD (73 atoms): 269 s on 16 vCPUs (AMD EPYC).", "r²SCAN+rVV10 single point on a slab in our DFT code, with a search for lower electronic states, 2 runs (71 to 73 atoms): 114 to 182 s each on 16 vCPUs (AMD EPYC, Intel Xeon).", "optB88-vdW single point on a slab in our DFT code, with a search for lower electronic states, 2 runs (71 to 73 atoms): 36 to 40 s each on 16 vCPUs (AMD EPYC).", "RPBE single point on a slab in our DFT code, with a search for lower electronic states, 2 runs (71 to 73 atoms): 22 to 44 s each on 16 vCPUs (AMD EPYC).", "rev-vdW-DF2 force constants of an adsorbate by finite differences in our DFT code (73 atoms): 341 s on 16 vCPUs (Intel Xeon)."]}